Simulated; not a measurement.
{"formula": "Sc2Hf2Ag", "space_group": "I4/mmm", "property": "magnetic ground state among collinear orders", "method": {"name": "r²SCAN", "program": "dft", "known_error": "On metals with no moment on V to Ni or in an f shell in our tests, it told rightly whether a magnet has a net moment or is an antiferromagnet in 4 of 7, gave moments to 7 of 18 that have no magnetic order, and made weak magnets' moments several times too large. Its competing phases and elements may have used any of our builds. Put on one zero, their energies agreed within 0.13 meV per atom in nine of ten, but about one magnetic run in fifty ended in another state."}, "notes": ["The moments are spins alone, and a site's is that within a sphere whose radius is about 0.4 of its atom's shortest bond.", "The values with spin–orbit coupling rest on a further run, with no atom moved and the spins started along c. All the others leave it out."], "caution": "Some of these results are doubtful; see the notes after them.", "values": {"magnetic_order": "ferromagnetic", "kind_of_order_is_decided_in_this_method": false, "net_moment_μB_per_formula_unit": 1.3, "magnetisation_T": 0.14, "site_moments_μB": {"Sc": 0.22, "Hf": 0.16}, "spin_polarisation_at_fermi_level_percent": -10, "with_spin_orbit": {"sizes_of_spin_moments_μB": {"Sc": 0.2, "Hf": 0.15}, "net_spin_moment_μB_per_formula_unit": 1.19}, "without_it_on_the_same_k_points": {"sizes_of_spin_moments_μB": {"Sc": 0.21, "Hf": 0.16}, "net_spin_moment_μB_per_formula_unit": 1.25}, "list_of_orders": [{"order": "parallel spins", "energy_meV_per_magnetic_atom": 0}, {"order": "spins opposed in all of the Sc–Sc pairs at 3.86 Å and none at 7.16 Å", "energy_meV_per_magnetic_atom": 2.3}, {"order": "spins opposed in none of the Sc–Sc pairs at 3.86 Å and 1/3 at 7.16 Å (0.1 μB on Hf)", "energy_meV_per_magnetic_atom": 4.0}, {"order": "spins opposed in all of the Sc–Sc pairs at 3.86 Å and 1/3 at 7.16 Å (0.1 μB on Hf)", "energy_meV_per_magnetic_atom": 5.1}]}, "structure": {"cell": {"a": 3.201, "c": 21.323}, "sites": [["Sc", "4e", 0, 0, 0.4094], ["Hf", "4e", 0, 0, 0.2], ["Ag", "2a", 0, 0, 0]], "relaxed_in": "r²SCAN", "starting_structure": "a calculated one from the Alexandria database"}, "ground_state": {"method": "r²SCAN", "program": "dft", "energy_above_hull_meV_per_atom": 54}, "notes_on_the_results": {"notes": ["By their coarse meshes of k-points, the list's energies can be several meV off.", "The polarisation is averaged over about 0.1 eV, and is negative since it favours the minority spin.", "The magnetic order is undecided, since the lowest states are too close to rank with confidence. One of them has opposed spins and no net moment, and the values are for another. DFT often gives a metal weak moments that the real one lacks, so this one's may not be real.", "This is the lowest state found from 19 collinear starts. The list's distances and energies, per Sc or Hf atom, are from rougher runs with fewer k-points, on the structure relaxed from parallel spins. With the full k-points, and relaxed only where that promised a gain, the best other state lies 1.8 meV per Sc or Hf atom higher. The list leaves out the state without moments, which lies at +11.5."]}}